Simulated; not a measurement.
{"formula": "Ta6CoGa2", "space_group": "P-62m", "property": "Bader charges", "method": {"name": "r²SCAN, with Bader's analysis of the density", "program": "our DFT code", "known_error": "In our tests on over 100 crystals, our DFT code's and VASP's mean charges of an element differed by 0.01 e in the median, and by about 0.3 e at most, in perchlorates, where our DFT code's match a calculation with all the electrons."}, "notes": ["A Bader charge is not an oxidation state: in a salt it's usually smaller, and in an alloy it also counts how the atoms share the space.", "Our own script averages the atoms' charges, and gives any maximum of the density on a bond between two like atoms of a non-metal or metalloid to those atoms.", "Electrons between the atoms, as in an electride, count as an atom's unless the density has a maximum there.", "The values leave out spin–orbit coupling.", "The remaining notes are on the crystal's structure and ground state.", "r²SCAN puts the magnetic metals Cr, Fe and Co too low in energy beside many of their compounds, so one that has been made can seem unstable, most of all where that element is among its competing phases."], "values": {"mean_charges_e": {"Ta": 0.65, "Co": -1.6, "Ga": -1.14}, "mean_basin_volumes_Å3": {"Ta": 16.4, "Co": 15.1, "Ga": 17.2}}, "structure": {"cell": {"a": 7.136, "c": 3.351}, "sites": [["Ta", "3f", 0.4072, 0, 0], ["Ta", "3g", 0.7483, 0, 0.5], ["Co", "1a", 0, 0, 0], ["Ga", "2d", "1/3", "2/3", 0.5]], "relaxed_in": "r²SCAN", "starting_structure": "a calculated one from the Open Quantum Materials Database"}, "ground_state": {"method": "r²SCAN", "program": "our DFT code", "energy_above_hull_meV_per_atom": 22, "magnetic_order": "none"}, "run_times": {"this_property": ["Our DFT code, r²SCAN single point with Bader charges (9 atoms, 735 k-points): 38 s on 4 vCPUs (AMD EPYC)."]}}